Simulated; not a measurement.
{"formula": "Zr3Ga5", "space_group": "Cmcm", "property": "plasma frequency and Fermi velocity", "method": {"name": "r²SCAN", "program": "The DFT code and BoltzTraP2 26.3.1", "known_error": "In our tests on 28 metals, its plasma frequencies missed the measured ones by 13% in the median and were mostly too high, most of all in the magnets Fe and FeSn, at 1.7 and 2.6 times the measured."}, "notes": ["BoltzTraP2 interpolated the bands from 2316 irreducible k-points. The sums over the Fermi surface are at 300 K, without spin–orbit coupling. The plasma frequency is Drude's, unscreened. All electrons are taken to have one mean free path λ, which isn't calculated. Correlations that make electrons heavier are left out."], "structure": {"cell": {"a": 8.86, "b": 7.103, "c": 9.018}, "sites": [["Zr", "4c", 0, 0.1409, 0.25], ["Zr", "8e", 0.2957, 0, 0], ["Ga", "4c", 0, 0.5215, 0.25], ["Ga", "8f", 0, 0.1822, 0.5511], ["Ga", "8g", 0.2078, 0.7887, 0.25]], "relaxed_in": "r²SCAN", "starting_structure": "a calculated one from the Materials Project"}, "values": {"plasma_frequency_eV": 3.13, "rms_fermi_velocity_1e5_m_per_s": 4.34, "resistivity_times_mean_free_path_1e-16_ohm_m2": 23.4, "lowest_plasma_frequency_eV": 2.78, "highest_plasma_frequency_eV": 3.55, "resistivity_times_mean_free_path_along_best_axis_1e-16_ohm_m2": 20.1, "resistivity_times_mean_free_path_along_worst_axis_1e-16_ohm_m2": 26.0}, "ground_state": {"method": "r²SCAN", "program": "dft", "energy_above_hull_meV_per_atom": 0, "magnetic_order": "none"}, "notes_on_the_results": {"notes": ["The plasma frequency is 3.55 eV along c, 3.00 along b and 2.78 along a, with a root mean square of 3.13.", "The resistivity times λ is 20.1 × 10⁻¹⁶ Ω m² along c, 25.0 along b and 26.0 along a, with a harmonic mean of 23.4."]}, "run_times": {"this_property": ["r²SCAN single point with band energies, 10 runs (16 atoms, 192 k-points): from 12 s (bands at 55 k-points) to 70 s (bands at 1,158 k-points) on 16 vCPUs (AMD EPYC), summing to 6.0 min.", "BoltzTraP2, band interpolation and Boltzmann transport, 5 runs (16 atoms, 6 bands): from 2 s (55 irreducible k-points) to 39 s (2,316 irreducible k-points) on 4 vCPUs (AMD EPYC), summing to 56 s.", "Together these used 1.7 vCPU-hours."]}}